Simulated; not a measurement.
{"formula": "YSi2", "space_group": "C2/m", "property": "relaxed structure and formation energy", "method": {"name": "r²SCAN", "program": "dft", "known_error": "On alloys and other crystals with few anions or none in our tests, it missed measured formation enthalpies by 0.05 eV per atom and volumes by 1.5% on average. Its competing phases and elements may have used one too. Put on one zero, their energies agreed within 0.13 meV per atom in nine of ten, but about one magnetic run in fifty ended in another state."}, "notes": ["A learned potential took the relaxation's first steps, and DFT finished it. No distortion of lower symmetry was looked for, except any that an order of spins or orbitals brings, so the crystal may be unstable against one.", "The hull is built from a list of measured and predicted phases of these elements, in the same method. Most of those were relaxed by a learned potential and then loosely by DFT, which in a few left the potential's cell as it was.", "In our tests the cohesive energies of 22 transition metals missed by 0.4 eV per atom on average, and a compound carries its elements' errors in proportion.", "The states at the Fermi level are averaged over about 0.1 eV.", "A label such as Si1 counts that element's sites, in the structure's order.", "The formation energy is relative to hcp Y (ferromagnetic in r²SCAN, unlike the real metal; the moments lower it by about 40 meV per atom) and diamond Si."], "structure": {"cell": {"a": 10.409, "b": 3.869, "c": 6.06, "beta": 103.2}, "sites": [["Y", "4i", 0.1741, 0, 0.2157], ["Si", "4i", 0.0976, 0, 0.6545], ["Si", "4i", 0.4466, 0, 0.1518]], "relaxed_in": "r²SCAN", "before_relaxation": {"source": "a calculated one from the Alexandria database", "space_group": "C2/m", "cell": {"a": 10.407, "b": 3.894, "c": 6.033, "beta": 103.75}, "sites": [["Y", "4i", 0.1747, 0, 0.2152], ["Si", "4i", 0.0998, 0, 0.6546], ["Si", "4i", 0.4481, 0, 0.1544]]}}, "values": {"formation_energy_eV_per_atom": -0.588, "energy_above_hull_meV_per_atom": 56, "cohesive_energy_eV_per_atom": 5.07, "band_gap_eV": 0.0, "states_at_fermi_level_per_eV_per_atom": 0.18, "unenhanced_sommerfeld_coefficient_mJ_per_K2_per_mol_of_atoms": 0.43, "density_g_per_cm3": 4.06, "volume_Å3_per_atom": 19.8, "magnetic_order": "none", "dimensions_of_bonding": 3, "is_polar": false, "nearest_neighbours_Å": {"Si–Si": 2.36, "Y–Si": 2.94}, "neighbours": {"Y": "10 Si at 2.94 to 3.31 Å", "Si1": "3 Si (2 at 2.36 and 1 at 2.43 Å) and 5 Y at 2.94 to 3.31 Å", "Si2": "3 Si at 2.36 Å and 5 Y (1 at 2.95, 2 at 3.00 and 2 at 3.01 Å)"}, "shortest_distances_of_other_pairs_Å": {"Y–Y": 3.87}, "lowest_mixture_of_other_formulas": [{"formula": "Y3Si5", "space_group": "P-62c", "share_of_atoms": 0.889, "formation_energy_eV_per_atom": -0.725, "structure_is_from": "our own calculations"}, {"formula": "Si", "share_of_atoms": 0.111}], "energy_above_that_mixture_meV_per_atom": 56}, "measured": ["Measured on YSi2 (phase not stated): band gap 0 eV (metallic, no gap).", "Measured on YSi2 (phase not stated): density 4.39 g/cm³.", "Measured on YSi2 (orthorhombic, distorted ThSi2 type, Imma): density 4.5 g/cm³.", "Measured on YSi2 (phase not stated): density 4.35 g/cm³ (pycnometry).", "Measured on YSi2 (P6/mmm): volume 17.53 Å³/atom (diffraction).", "Measured on YSi2 (P6/mmm): volume 17.71 Å³/atom (diffraction)."], "notes_on_the_results": {"notes": ["Another structure of this formula, one from the Materials Project in space group I4_1/amd, lies 23 meV per atom above the crystal.", "No lower state came from starting with parallel spins.", "It has no gap, as the valence and conduction bands overlap, by at least 0.63 eV."]}, "run_times": {"relaxation_and_ground_state": ["The learned potential PET-MAD, first guess at the structure, which DFT may not use (6 atoms): 17 s on 4 vCPUs (AMD EPYC).", "r²SCAN single point, 5 runs (6 atoms): from 9 s (72 k-points, spin-polarised) to 18 s (800 k-points) on 4 vCPUs (AMD EPYC), summing to 64 s.", "r²SCAN relaxation, 2 runs (6 atoms): 6 s (300 k-points, 5 steps) and 11 s (800 k-points, 4 steps) on 16 vCPUs (AMD EPYC).", "r²SCAN single point with band energies, 2 runs (6 atoms, 400 k-points): 11 s (bands at 546 k-points) and 17 s (bands at 1,987 k-points) on 16 vCPUs (AMD EPYC).", "r²SCAN single point with band energies, 2 runs (6 atoms, 400 k-points): 12 s (bands at 41 k-points) and 13 s (bands at 57 k-points) on 4 vCPUs (AMD EPYC).", "Together these used 19 vCPU-minutes."]}}